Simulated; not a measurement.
{"formula": "Na3Y2ScO6", "space_group": "C2/m", "property": "effective masses", "method": {"name": "r²SCAN without spin–orbit coupling or phonons, as the bare bands' conductivity masses, averaged over each edge's carriers at 300 K", "program": "The DFT code and BoltzTraP2 26.3.1", "known_error": "We have no test on bands as narrow as its holes', whose masses depend strongly on the functional, and whose real carriers often hop as small polarons, while in our tests the electrons' masses of 12 semiconductors were 8% off HSE06's."}, "notes": ["A carrier's mass is the harmonic mean over directions.", "The distance to the next band is the least at one k-point, among the states within 0.1 eV of the edge.", "Coordinates of k are in the reciprocal axes of the conventional cell.", "The remaining notes are on the crystal's structure and ground state.", "The gap in r²SCAN is typically 20 to 30% too narrow, by our tests."], "structure": {"cell": {"a": 5.753, "b": 9.974, "c": 5.79, "beta": 109.2}, "sites": [["Na", "2a", 0, 0, 0], ["Na", "4g", 0, 0.3399, 0], ["Y", "4h", 0, 0.1669, 0.5], ["Sc", "2d", 0, 0.5, 0.5], ["O", "4i", 0.2507, 0, 0.7081], ["O", "8j", 0.2287, 0.3409, 0.7104]], "relaxed_in": "r²SCAN", "starting_structure": "a calculated one from the Alexandria database"}, "values": {"electron_mass_mₑ": 1.1, "electron_masses_by_direction_mₑ": {"along b": 0.9, "at 2° from the normal to the bc plane": 1.1, "at 2° from c": 1.5}, "electron_density_of_states_mass_mₑ": 1.7, "effective_density_of_conduction_states_at_300_K_per_cm3": 5.7e+19, "conduction_bottom_at": "zone-boundary point k = (0, 1, 0)", "distance_to_the_next_conduction_band_eV": 0.47, "hole_mass_mₑ": 3.0, "hole_masses_by_direction_mₑ": {"along b": 2.8, "along a": 2.8, "normal to the ab plane": 3.7}, "hole_density_of_states_mass_mₑ": 9.0, "effective_density_of_valence_states_at_300_K_per_cm3": 6.7e+20, "valence_top_at": "Γ", "distance_to_the_next_valence_band_eV": 0.0}, "ground_state": {"method": "r²SCAN", "program": "dft", "energy_above_hull_meV_per_atom": 20, "magnetic_order": "none"}, "notes_on_the_results": {"notes": ["Two bands meet at the valence top, to within 5 meV."]}, "run_times": {"this_property": ["r²SCAN single point with band energies (12 atoms, 4×4×4 k-mesh, bands at 100 k-points): 19 s on 4 vCPUs (Intel Xeon).", "r²SCAN single point with band energies, 4 runs (12 atoms, 4×4×4 k-mesh): from 8 s (bands at 295 k-points) to 10 s (bands at 320 k-points) on 16 vCPUs (Intel Xeon), summing to 35 s.", "BoltzTraP2, band interpolation and Boltzmann transport (12 atoms, 8 bands, 607 irreducible k-points): 8 s on 4 vCPUs (AMD EPYC).", "Together these used 11 vCPU-minutes."]}}